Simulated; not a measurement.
{"formula": "HgSe", "space_group": "F-43m", "property": "sound speeds, the Debye temperature, and rough estimates of the thermal conductivity", "method": {"name": "Christoffel's equation for sound, starting from the crystal as relaxed in vdW-DF2", "program": "VASP 6.6.1", "run_in": "vdW-DF2", "by_quantity": ["Debye temperature, longitudinal speed of sound, transverse speed of sound: vdW-DF2, from the elastic constants"], "in_general": "The elastic constants, from strained cells in the ground state's own method, give the speeds and the Debye temperature. Cahill's model gives the conductivity of a glass, and Slack's formula a rough one for the crystal, with no scattering calculated and the anharmonicity guessed from Poisson's ratio. In our test on 51 measured crystals, with r²SCAN's elastic constants, Slack's was typically off by a factor of 2.6, either way. The ground state's own program gives the stresses. Our own scripts fit the elastic constants to them, and apply the published formulas."}, "structure": {"cell": {"a": 6.485}, "sites": [["Hg", "4a", 0, 0, 0], ["Se", "4c", 0.25, 0.25, 0.25]], "relaxed_in": "vdW-DF2", "starting_structure": "a measured one from the Crystallography Open Database"}, "values": {"longitudinal_sound_speed_of_a_polycrystal_in_km/s": 2.59, "shear_sound_speed_of_a_polycrystal_in_km/s": 1.2, "Debye_mean_of_the_sound_speeds_in_km/s": 1.32, "highest_sound_speed_in_any_direction_in_km/s": 2.8, "lowest_sound_speed_in_any_direction_in_km/s": 0.85, "acoustic_impedance_of_a_polycrystal_in_MRayl": 17.6, "Debye_temperature_from_the_elastic_constants_in_K": 122, "least_lattice_thermal_conductivity_at_300_K_by_Cahill's_model_in_W/(m_K)": 0.26, "lattice_thermal_conductivity_at_300_K_by_Slack's_formula_in_W/(m_K)": null}, "notes_on_the_results": {"notes": ["Sound, from the elastic constants by VASP's vdW-DF2: in a polycrystal 2.59 km/s lengthwise and 1.20 in shear, from a bulk modulus of 32.7 GPa, a shear modulus of 9.8 GPa and a density of 6.81 g/cm³. Its acoustic impedance is 17.6 MRayl.", "The three waves' speeds in km/s are 2.40, 1.51 and 1.51 along a. Over all directions they range from 0.85 to 2.80.", "Debye temperature: 122 K, from a mean speed of 1.32 km/s, which is over the single crystal's directions and weights the slowest waves most.", "Cahill's model gives 0.26 W/(m K) at 300 K for the conductivity that its lattice would have as a glass, which is roughly the least that it could have.", "In vdW-DF2 it is a metal, whose electrons carry and scatter heat, so Slack's estimate is left out."]}, "run_times": {"this_calculation": ["The learned potential PET-OMat, finite-difference Hessian to precondition DFT's relaxation, 2 runs (2 atoms): 11 s each on 4 vCPUs (AMD EPYC).", "VASP, vdW-DF2 relaxation in a fixed cell for the elastic constants, 2 runs (2 atoms, 18×18×18 k-mesh, 3 steps): 4.8 to 7.6 min each on 16 vCPUs.", "Together these used 3.3 vCPU-hours."]}}